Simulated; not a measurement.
{"series": "interstitial H beside site 66 in a stack of Si₀.₇₅Ge₀.₂₅ on Si(001), and in stacks of the same bonding, by the lattice in the plane", "what_changes": "the lattice in the plane", "about": "These values are gathered from the members' own records, and the series may have further members that aren't given here. A pair of members is compared in the methods that have both. The methods disagree on it if two put it in opposite orders, each by more than any stated margin, and it's otherwise too close to tell if one is within that margin. Signs are counted likewise. A percentage is null where the mean size is within the margin. Agreement between methods doesn't show that they're right.", "quantities": [{"quantity": "the formation energy of charge −1, in eV, with atoms exchanged with their elements and the Fermi level at the valence edge that each member names", "methods_and_checks": ["Plane-wave PAW DFT, with waves that fade out about a cutoff of 510 eV and end at 561, the one k-point (¼, ¼, ¼) and 0.01 eV of Gaussian smearing. The meta-GGA r²SCAN and the screened hybrid HSE06 each relaxed all the atoms, at a fixed lattice. Each cell is a periodic stack of 200 to 350 atoms or so, and a charge's images are corrected for in a model of layered dielectrics. Each charge has the lowest form that a search found near that site with the charge kept at the defect. Where a level lies outside the stack's gap, one of its charges is only metastable, and may lie several eV over a form that gives its carrier to the bands. A layer's band edges are calculated apart, in the same functional on a k-mesh, and lined up by the potential at its inner atoms. They are the bulk material's, and lack a thin layer's confinement, though a monolayer's are those of the lone sheet. A crystal's have r²SCAN's shift from spin–orbit coupling, which nothing else has, and a glass's lie in the tails of its bands. Against 10 measured levels of dangling bonds at Si and SiC under SiO₂, HSE06 was 0.58 eV off on average (28% of the gap). That failed our check, as it did no better between like cases than predicting no change. On Si its +1/0 levels were on average 0.31 eV too low (28%), and its 0/−1 levels 0.13 eV too high (12%). On SiC those of a C adatom over a second-layer C, which may not be the measured centre, were 2.01 eV too high (62%). Against 46 measured levels of main-group defects in bulk crystals, placed in the middle of such stacks' channels, HSE06 gave a value for 43, and was 0.13 eV off on average (7% of the gap). That missed our marks, but beat predicting no change between like cases. Against 24 measured levels of transition metals placed likewise, HSE06 was 0.18 eV off on average (13% of the gap). That passed our check. Against 7 measured valence offsets of heterojunctions, HSE06 was 0.12 eV off on average (23% of their size). That missed our marks, but beat predicting no change between like cases. HSE06's isotropic hyperfine couplings were a median of 22% from 9 measured ones. That missed our marks, but beat predicting no change between like cases."], "members": [{"member": "silicon's: interstitial H, 7.8 Å into the Si₀.₇₅Ge₀.₂₅ from interface 2, the (001) interface of Si under Si₀.₇₅Ge₀.₂₅ (started beside Si66), from the valence edge of Si₀.₇₅Ge₀.₂₅", "HSE06": 2.02, "HISS": 2.36, "r²SCAN": 1.79}, {"member": "the alloy's: interstitial H, 7.7 Å into the Si₀.₇₅Ge₀.₂₅ from interface 2, the (001) interface of Si under Si₀.₇₅Ge₀.₂₅ (started beside Si66), from the valence edge of Si₀.₇₅Ge₀.₂₅", "HSE06": 2.05, "HISS": 2.39, "r²SCAN": 1.82}], "agreement": {"margin": 0.05, "all methods": {"on_each_member's_sign": {"agree": 2, "disagree": 0}, "on_each_pair's_order": {"agree": 0, "disagree": 0, "too_close_to_tell": 1}}, "HISS against HSE06": {"on_each_member's_sign": {"agree": 2, "disagree": 0}, "on_each_pair's_order": {"agree": 0, "disagree": 0, "too_close_to_tell": 1}, "mean_difference": 0.34, "mean_absolute_difference_as_percent_of_the_mean_size": 16.7, "mean_absolute_difference_in_changes_between_members_as_percent_of_their_mean_size": null}, "r²SCAN against HSE06": {"on_each_member's_sign": {"agree": 2, "disagree": 0}, "on_each_pair's_order": {"agree": 0, "disagree": 0, "too_close_to_tell": 1}, "mean_difference": -0.23, "mean_absolute_difference_as_percent_of_the_mean_size": 11.3, "mean_absolute_difference_in_changes_between_members_as_percent_of_their_mean_size": null}}}, {"quantity": "the formation energy of charge +1, in eV, with atoms exchanged with their elements and the Fermi level at the valence edge that each member names", "methods_and_checks": ["Plane-wave PAW DFT, with waves that fade out about a cutoff of 510 eV and end at 561, the one k-point (¼, ¼, ¼) and 0.01 eV of Gaussian smearing. The meta-GGA r²SCAN and the screened hybrid HSE06 each relaxed all the atoms, at a fixed lattice. Each cell is a periodic stack of 200 to 350 atoms or so, and a charge's images are corrected for in a model of layered dielectrics. Each charge has the lowest form that a search found near that site with the charge kept at the defect. Where a level lies outside the stack's gap, one of its charges is only metastable, and may lie several eV over a form that gives its carrier to the bands. A layer's band edges are calculated apart, in the same functional on a k-mesh, and lined up by the potential at its inner atoms. They are the bulk material's, and lack a thin layer's confinement, though a monolayer's are those of the lone sheet. A crystal's have r²SCAN's shift from spin–orbit coupling, which nothing else has, and a glass's lie in the tails of its bands. Against 10 measured levels of dangling bonds at Si and SiC under SiO₂, HSE06 was 0.58 eV off on average (28% of the gap). That failed our check, as it did no better between like cases than predicting no change. On Si its +1/0 levels were on average 0.31 eV too low (28%), and its 0/−1 levels 0.13 eV too high (12%). On SiC those of a C adatom over a second-layer C, which may not be the measured centre, were 2.01 eV too high (62%). Against 46 measured levels of main-group defects in bulk crystals, placed in the middle of such stacks' channels, HSE06 gave a value for 43, and was 0.13 eV off on average (7% of the gap). That missed our marks, but beat predicting no change between like cases. Against 24 measured levels of transition metals placed likewise, HSE06 was 0.18 eV off on average (13% of the gap). That passed our check. Against 7 measured valence offsets of heterojunctions, HSE06 was 0.12 eV off on average (23% of their size). That missed our marks, but beat predicting no change between like cases. HSE06's isotropic hyperfine couplings were a median of 22% from 9 measured ones. That missed our marks, but beat predicting no change between like cases."], "members": [{"member": "silicon's: interstitial H, 8.3 Å into the Si₀.₇₅Ge₀.₂₅ from interface 1, the (001) interface of Si₀.₇₅Ge₀.₂₅ under Si (started beside Si66), from the valence edge of Si₀.₇₅Ge₀.₂₅", "HSE06": 1.1, "HISS": 0.94, "r²SCAN": 1.29}, {"member": "the alloy's: interstitial H, 8.2 Å into the Si₀.₇₅Ge₀.₂₅ from interface 1, the (001) interface of Si₀.₇₅Ge₀.₂₅ under Si (started beside Si66), from the valence edge of Si₀.₇₅Ge₀.₂₅", "HSE06": 1.0, "HISS": 0.84, "r²SCAN": 1.19}], "agreement": {"margin": 0.05, "all methods": {"on_each_member's_sign": {"agree": 2, "disagree": 0}, "on_each_pair's_order": {"agree": 1, "disagree": 0}}, "HISS against HSE06": {"on_each_member's_sign": {"agree": 2, "disagree": 0}, "on_each_pair's_order": {"agree": 1, "disagree": 0}, "mean_difference": -0.16, "mean_absolute_difference_as_percent_of_the_mean_size": 15.2, "mean_absolute_difference_in_changes_between_members_as_percent_of_their_mean_size": 0.0}, "r²SCAN against HSE06": {"on_each_member's_sign": {"agree": 2, "disagree": 0}, "on_each_pair's_order": {"agree": 1, "disagree": 0}, "mean_difference": 0.19, "mean_absolute_difference_as_percent_of_the_mean_size": 18.1, "mean_absolute_difference_in_changes_between_members_as_percent_of_their_mean_size": 0.0}}}, {"quantity": "the formation energy of charge 0, in eV, with atoms exchanged with their elements", "methods_and_checks": ["Plane-wave PAW DFT, with waves that fade out about a cutoff of 510 eV and end at 561, the one k-point (¼, ¼, ¼) and 0.01 eV of Gaussian smearing. The meta-GGA r²SCAN and the screened hybrid HSE06 each relaxed all the atoms, at a fixed lattice. Each cell is a periodic stack of 200 to 350 atoms or so, and a charge's images are corrected for in a model of layered dielectrics. Each charge has the lowest form that a search found near that site with the charge kept at the defect. Where a level lies outside the stack's gap, one of its charges is only metastable, and may lie several eV over a form that gives its carrier to the bands. A layer's band edges are calculated apart, in the same functional on a k-mesh, and lined up by the potential at its inner atoms. They are the bulk material's, and lack a thin layer's confinement, though a monolayer's are those of the lone sheet. A crystal's have r²SCAN's shift from spin–orbit coupling, which nothing else has, and a glass's lie in the tails of its bands. Against 10 measured levels of dangling bonds at Si and SiC under SiO₂, HSE06 was 0.58 eV off on average (28% of the gap). That failed our check, as it did no better between like cases than predicting no change. On Si its +1/0 levels were on average 0.31 eV too low (28%), and its 0/−1 levels 0.13 eV too high (12%). On SiC those of a C adatom over a second-layer C, which may not be the measured centre, were 2.01 eV too high (62%). Against 46 measured levels of main-group defects in bulk crystals, placed in the middle of such stacks' channels, HSE06 gave a value for 43, and was 0.13 eV off on average (7% of the gap). That missed our marks, but beat predicting no change between like cases. Against 24 measured levels of transition metals placed likewise, HSE06 was 0.18 eV off on average (13% of the gap). That passed our check. Against 7 measured valence offsets of heterojunctions, HSE06 was 0.12 eV off on average (23% of their size). That missed our marks, but beat predicting no change between like cases. HSE06's isotropic hyperfine couplings were a median of 22% from 9 measured ones. That missed our marks, but beat predicting no change between like cases."], "members": [{"member": "silicon's: interstitial H, 8.3 Å into the Si₀.₇₅Ge₀.₂₅ from interface 1, the (001) interface of Si₀.₇₅Ge₀.₂₅ under Si (started beside Si66), from the valence edge of Si₀.₇₅Ge₀.₂₅", "HSE06": 1.81, "HISS": 1.89, "r²SCAN": 1.7}, {"member": "the alloy's: interstitial H, 8.2 Å into the Si₀.₇₅Ge₀.₂₅ from interface 1, the (001) interface of Si₀.₇₅Ge₀.₂₅ under Si (started beside Si66), from the valence edge of Si₀.₇₅Ge₀.₂₅", "HSE06": 1.76, "HISS": 1.83, "r²SCAN": 1.65}], "agreement": {"margin": 0.05, "all methods": {"on_each_member's_sign": {"agree": 2, "disagree": 0}, "on_each_pair's_order": {"agree": 0, "disagree": 0, "too_close_to_tell": 1}}, "HISS against HSE06": {"on_each_member's_sign": {"agree": 2, "disagree": 0}, "on_each_pair's_order": {"agree": 0, "disagree": 0, "too_close_to_tell": 1}, "mean_difference": 0.075, "mean_absolute_difference_as_percent_of_the_mean_size": 4.2, "mean_absolute_difference_in_changes_between_members_as_percent_of_their_mean_size": 20.0}, "r²SCAN against HSE06": {"on_each_member's_sign": {"agree": 2, "disagree": 0}, "on_each_pair's_order": {"agree": 0, "disagree": 0, "too_close_to_tell": 1}, "mean_difference": -0.11, "mean_absolute_difference_as_percent_of_the_mean_size": 6.2, "mean_absolute_difference_in_changes_between_members_as_percent_of_their_mean_size": 0.0}}}, {"quantity": "the level +1/0, in eV over the valence edge that each member names", "methods_and_checks": ["Plane-wave PAW DFT, with waves that fade out about a cutoff of 510 eV and end at 561, the one k-point (¼, ¼, ¼) and 0.01 eV of Gaussian smearing. The meta-GGA r²SCAN and the screened hybrid HSE06 each relaxed all the atoms, at a fixed lattice. Each cell is a periodic stack of 200 to 350 atoms or so, and a charge's images are corrected for in a model of layered dielectrics. Each charge has the lowest form that a search found near that site with the charge kept at the defect. Where a level lies outside the stack's gap, one of its charges is only metastable, and may lie several eV over a form that gives its carrier to the bands. A layer's band edges are calculated apart, in the same functional on a k-mesh, and lined up by the potential at its inner atoms. They are the bulk material's, and lack a thin layer's confinement, though a monolayer's are those of the lone sheet. A crystal's have r²SCAN's shift from spin–orbit coupling, which nothing else has, and a glass's lie in the tails of its bands. Against 10 measured levels of dangling bonds at Si and SiC under SiO₂, HSE06 was 0.58 eV off on average (28% of the gap). That failed our check, as it did no better between like cases than predicting no change. On Si its +1/0 levels were on average 0.31 eV too low (28%), and its 0/−1 levels 0.13 eV too high (12%). On SiC those of a C adatom over a second-layer C, which may not be the measured centre, were 2.01 eV too high (62%). Against 46 measured levels of main-group defects in bulk crystals, placed in the middle of such stacks' channels, HSE06 gave a value for 43, and was 0.13 eV off on average (7% of the gap). That missed our marks, but beat predicting no change between like cases. Against 24 measured levels of transition metals placed likewise, HSE06 was 0.18 eV off on average (13% of the gap). That passed our check. Against 7 measured valence offsets of heterojunctions, HSE06 was 0.12 eV off on average (23% of their size). That missed our marks, but beat predicting no change between like cases. HSE06's isotropic hyperfine couplings were a median of 22% from 9 measured ones. That missed our marks, but beat predicting no change between like cases."], "members": [{"member": "silicon's: interstitial H, in charge +1, 8.3 Å into the Si₀.₇₅Ge₀.₂₅ from interface 1, the (001) interface of Si₀.₇₅Ge₀.₂₅ under Si; in charge 0, 8.3 Å into the Si₀.₇₅Ge₀.₂₅ from interface 1, the (001) interface of Si₀.₇₅Ge₀.₂₅ under Si (started beside Si66), from the valence edge of Si₀.₇₅Ge₀.₂₅", "note": "In HSE06 these two charges are never the lowest together.", "HSE06": 0.71, "HISS": 0.95, "TASK": 0.54, "r²SCAN": 0.41}, {"member": "the alloy's: interstitial H, in charge +1, 8.2 Å into the Si₀.₇₅Ge₀.₂₅ from interface 1, the (001) interface of Si₀.₇₅Ge₀.₂₅ under Si; in charge 0, 8.2 Å into the Si₀.₇₅Ge₀.₂₅ from interface 1, the (001) interface of Si₀.₇₅Ge₀.₂₅ under Si (started beside Si66), from the valence edge of Si₀.₇₅Ge₀.₂₅", "note": "In HSE06 these two charges are never the lowest together.", "HSE06": 0.75, "HISS": 0.99, "TASK": 0.59, "r²SCAN": 0.46}], "agreement": {"margin": 0.05, "HISS against HSE06": {"on_each_member's_sign": {"agree": 2, "disagree": 0}, "on_each_pair's_order": {"agree": 0, "disagree": 0, "too_close_to_tell": 1}, "mean_difference": 0.24, "mean_absolute_difference_as_percent_of_the_mean_size": 32.9, "mean_absolute_difference_in_changes_between_members_as_percent_of_their_mean_size": null}, "TASK against HSE06": {"on_each_member's_sign": {"agree": 2, "disagree": 0}, "on_each_pair's_order": {"agree": 0, "disagree": 0, "too_close_to_tell": 1}, "mean_difference": -0.165, "mean_absolute_difference_as_percent_of_the_mean_size": 22.6, "mean_absolute_difference_in_changes_between_members_as_percent_of_their_mean_size": null}, "r²SCAN against HSE06": {"on_each_member's_sign": {"agree": 2, "disagree": 0}, "on_each_pair's_order": {"agree": 0, "disagree": 0, "too_close_to_tell": 1}, "mean_difference": -0.295, "mean_absolute_difference_as_percent_of_the_mean_size": 40.4, "mean_absolute_difference_in_changes_between_members_as_percent_of_their_mean_size": null}}}, {"quantity": "the level +1/−1, in eV over the valence edge that each member names", "methods_and_checks": ["Plane-wave PAW DFT, with waves that fade out about a cutoff of 510 eV and end at 561, the one k-point (¼, ¼, ¼) and 0.01 eV of Gaussian smearing. The meta-GGA r²SCAN and the screened hybrid HSE06 each relaxed all the atoms, at a fixed lattice. Each cell is a periodic stack of 200 to 350 atoms or so, and a charge's images are corrected for in a model of layered dielectrics. Each charge has the lowest form that a search found near that site with the charge kept at the defect. Where a level lies outside the stack's gap, one of its charges is only metastable, and may lie several eV over a form that gives its carrier to the bands. A layer's band edges are calculated apart, in the same functional on a k-mesh, and lined up by the potential at its inner atoms. They are the bulk material's, and lack a thin layer's confinement, though a monolayer's are those of the lone sheet. A crystal's have r²SCAN's shift from spin–orbit coupling, which nothing else has, and a glass's lie in the tails of its bands. Against 10 measured levels of dangling bonds at Si and SiC under SiO₂, HSE06 was 0.58 eV off on average (28% of the gap). That failed our check, as it did no better between like cases than predicting no change. On Si its +1/0 levels were on average 0.31 eV too low (28%), and its 0/−1 levels 0.13 eV too high (12%). On SiC those of a C adatom over a second-layer C, which may not be the measured centre, were 2.01 eV too high (62%). Against 46 measured levels of main-group defects in bulk crystals, placed in the middle of such stacks' channels, HSE06 gave a value for 43, and was 0.13 eV off on average (7% of the gap). That missed our marks, but beat predicting no change between like cases. Against 24 measured levels of transition metals placed likewise, HSE06 was 0.18 eV off on average (13% of the gap). That passed our check. Against 7 measured valence offsets of heterojunctions, HSE06 was 0.12 eV off on average (23% of their size). That missed our marks, but beat predicting no change between like cases. HSE06's isotropic hyperfine couplings were a median of 22% from 9 measured ones. That missed our marks, but beat predicting no change between like cases."], "members": [{"member": "silicon's: interstitial H, in charge +1, 8.3 Å into the Si₀.₇₅Ge₀.₂₅ from interface 1, the (001) interface of Si₀.₇₅Ge₀.₂₅ under Si; in charge −1, 7.8 Å into the Si₀.₇₅Ge₀.₂₅ from interface 2, the (001) interface of Si under Si₀.₇₅Ge₀.₂₅ (started beside Si66), from the valence edge of Si₀.₇₅Ge₀.₂₅", "HSE06": 0.46, "HISS": 0.71, "TASK": 0.34, "r²SCAN": 0.25}, {"member": "the alloy's: interstitial H, in charge +1, 8.2 Å into the Si₀.₇₅Ge₀.₂₅ from interface 1, the (001) interface of Si₀.₇₅Ge₀.₂₅ under Si; in charge −1, 7.7 Å into the Si₀.₇₅Ge₀.₂₅ from interface 2, the (001) interface of Si under Si₀.₇₅Ge₀.₂₅ (started beside Si66), from the valence edge of Si₀.₇₅Ge₀.₂₅", "HSE06": 0.53, "HISS": 0.77, "TASK": 0.41, "r²SCAN": 0.32}], "agreement": {"margin": 0.05, "HISS against HSE06": {"on_each_member's_sign": {"agree": 2, "disagree": 0}, "on_each_pair's_order": {"agree": 1, "disagree": 0}, "mean_difference": 0.245, "mean_absolute_difference_as_percent_of_the_mean_size": 49.5, "mean_absolute_difference_in_changes_between_members_as_percent_of_their_mean_size": 14.3}, "TASK against HSE06": {"on_each_member's_sign": {"agree": 2, "disagree": 0}, "on_each_pair's_order": {"agree": 1, "disagree": 0}, "mean_difference": -0.12, "mean_absolute_difference_as_percent_of_the_mean_size": 24.2, "mean_absolute_difference_in_changes_between_members_as_percent_of_their_mean_size": 0.0}, "r²SCAN against HSE06": {"on_each_member's_sign": {"agree": 2, "disagree": 0}, "on_each_pair's_order": {"agree": 1, "disagree": 0}, "mean_difference": -0.21, "mean_absolute_difference_as_percent_of_the_mean_size": 42.4, "mean_absolute_difference_in_changes_between_members_as_percent_of_their_mean_size": 0.0}}}, {"quantity": "the level 0/−1, in eV over the valence edge that each member names", "methods_and_checks": ["Plane-wave PAW DFT, with waves that fade out about a cutoff of 510 eV and end at 561, the one k-point (¼, ¼, ¼) and 0.01 eV of Gaussian smearing. The meta-GGA r²SCAN and the screened hybrid HSE06 each relaxed all the atoms, at a fixed lattice. Each cell is a periodic stack of 200 to 350 atoms or so, and a charge's images are corrected for in a model of layered dielectrics. Each charge has the lowest form that a search found near that site with the charge kept at the defect. Where a level lies outside the stack's gap, one of its charges is only metastable, and may lie several eV over a form that gives its carrier to the bands. A layer's band edges are calculated apart, in the same functional on a k-mesh, and lined up by the potential at its inner atoms. They are the bulk material's, and lack a thin layer's confinement, though a monolayer's are those of the lone sheet. A crystal's have r²SCAN's shift from spin–orbit coupling, which nothing else has, and a glass's lie in the tails of its bands. Against 10 measured levels of dangling bonds at Si and SiC under SiO₂, HSE06 was 0.58 eV off on average (28% of the gap). That failed our check, as it did no better between like cases than predicting no change. On Si its +1/0 levels were on average 0.31 eV too low (28%), and its 0/−1 levels 0.13 eV too high (12%). On SiC those of a C adatom over a second-layer C, which may not be the measured centre, were 2.01 eV too high (62%). Against 46 measured levels of main-group defects in bulk crystals, placed in the middle of such stacks' channels, HSE06 gave a value for 43, and was 0.13 eV off on average (7% of the gap). That missed our marks, but beat predicting no change between like cases. Against 24 measured levels of transition metals placed likewise, HSE06 was 0.18 eV off on average (13% of the gap). That passed our check. Against 7 measured valence offsets of heterojunctions, HSE06 was 0.12 eV off on average (23% of their size). That missed our marks, but beat predicting no change between like cases. HSE06's isotropic hyperfine couplings were a median of 22% from 9 measured ones. That missed our marks, but beat predicting no change between like cases."], "members": [{"member": "silicon's: interstitial H, in charge 0, 8.3 Å into the Si₀.₇₅Ge₀.₂₅ from interface 1, the (001) interface of Si₀.₇₅Ge₀.₂₅ under Si; in charge −1, 7.8 Å into the Si₀.₇₅Ge₀.₂₅ from interface 2, the (001) interface of Si under Si₀.₇₅Ge₀.₂₅ (started beside Si66), from the valence edge of Si₀.₇₅Ge₀.₂₅", "note": "In HSE06 these two charges are never the lowest together.", "HSE06": 0.22, "HISS": 0.47, "TASK": 0.14, "r²SCAN": 0.09}, {"member": "the alloy's: interstitial H, in charge 0, 8.2 Å into the Si₀.₇₅Ge₀.₂₅ from interface 1, the (001) interface of Si₀.₇₅Ge₀.₂₅ under Si; in charge −1, 7.7 Å into the Si₀.₇₅Ge₀.₂₅ from interface 2, the (001) interface of Si under Si₀.₇₅Ge₀.₂₅ (started beside Si66), from the valence edge of Si₀.₇₅Ge₀.₂₅", "note": "In HSE06 these two charges are never the lowest together.", "HSE06": 0.3, "HISS": 0.55, "TASK": 0.23, "r²SCAN": 0.17}], "agreement": {"margin": 0.05, "HISS against HSE06": {"on_each_member's_sign": {"agree": 2, "disagree": 0}, "on_each_pair's_order": {"agree": 1, "disagree": 0}, "mean_difference": 0.25, "mean_absolute_difference_as_percent_of_the_mean_size": 96.2, "mean_absolute_difference_in_changes_between_members_as_percent_of_their_mean_size": 0.0}, "TASK against HSE06": {"on_each_member's_sign": {"agree": 2, "disagree": 0}, "on_each_pair's_order": {"agree": 1, "disagree": 0}, "mean_difference": -0.075, "mean_absolute_difference_as_percent_of_the_mean_size": 28.8, "mean_absolute_difference_in_changes_between_members_as_percent_of_their_mean_size": 12.5}, "r²SCAN against HSE06": {"on_each_member's_sign": {"agree": 2, "disagree": 0}, "on_each_pair's_order": {"agree": 1, "disagree": 0}, "mean_difference": -0.13, "mean_absolute_difference_as_percent_of_the_mean_size": 50.0, "mean_absolute_difference_in_changes_between_members_as_percent_of_their_mean_size": 0.0}}}]}